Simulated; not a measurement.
{"material": "amorphous SiO₂/largely crystalline HfO₂ with an oxide layer of 50% Mg and 50% Th", "family": "dipole layers between amorphous silica and largely crystalline hafnia", "design": {"dopant": "Th", "codopant": "Mg", "share": 50}, "added_cations_1e14_per_cm2": {"Mg": 3.63, "Th": 3.63}, "method": "Learned potentials made this structure. NEP89 quenched the two films, and PET-MAD relaxed them, and then, with every mass set to 25 u, melted the middle of the stack at 5000 K, held it at 3200 K for 4.5 ps, cooled it to 1400 K in 9 ps and then to 100 K, and relaxed it. r²SCAN at 500 eV (PAW, Γ point, dipole correction) then relaxed it for up to 12 steps, towards 0.12 eV/Å. Atoms tagged 0 stayed where the potentials put them, and those tagged 2 moved as one body. The undoped stacks' and crystalline oxides' values were calculated beforehand in the DFT code, with the same PAW files. A threshold shift is the vacuum step of a blank, which is the same stack with a layer of HfO₂, less this stack's.", "check_against_measurements": "This method missed its check: for six elements, differences between mean shifts were 0.32 V off, where 0.25 was allowed and predicting no change gives 0.44. That supports a large change's direction, and not its size. The other quantities are unchecked. No measured shift was compared for Th.", "limits": "There is no silicon channel, gate metal or fixed charge, and the layer was put at the interface by hand. The potentials have no explicit long-range electrostatics. PET-MAD's energies favour large dipoles more than r²SCAN's do, so it probably exaggerates differences between layers. The slab's free faces can set its gap. The melt's height is fixed by an assumed volume for each oxide, which the added thickness mostly repeats.", "note": "This is one small glass. Its step scatters from glass to glass by 0.6 to 1.2 V, depending on the layer, so only the mean of many is a prediction. A state's shares are as the DFT code divides it among the atoms, and another division would give other shares.", "zero_of_the_shifts": "The blank only adds HfO₂ to HfO₂, which should shift nothing, yet its vacuum step lies 0.26 ± 0.05 V from that of the stack with no layer, for an unknown cause. So the zero of these shifts is unsure by about that much, and those from the blank were mostly more negative than the measured ones.", "threshold_shift_of_all_cells_V": {"mean": -0.279, "standard_error": 0.066, "cells": 128, "mean_from_the_stack_with_no_layer": -0.014}, "r2SCAN": {"vacuum_step_hafnia_less_silica_eV": -0.941, "slab_gap_eV": 3.857, "highest_filled_state_shares": {"O": 0.96, "Si": 0.0, "Hf": 0.03, "Mg": 0.0, "Th": 0.0}, "lowest_empty_state_shares": {"O": 0.4, "Si": 0.0, "Hf": 0.59, "Mg": 0.0, "Th": 0.0}, "threshold_shift_V": -0.881, "largest_force_left_eV_per_angstrom": 0.075, "dopants": {"Mg": {"effective_coordination_number": 3.97, "oxygen_bond_angstrom": 2.011, "share_of_its_oxygens_on_Si": 0.59, "share_of_its_oxygens_on_Hf": 0.53}, "Th": {"effective_coordination_number": 6.03, "oxygen_bond_angstrom": 2.373, "share_of_its_oxygens_on_Si": 0.59, "share_of_its_oxygens_on_Hf": 0.59}}, "Si_O_Si_bridges": 39, "oxygens_on_one_Si": 19, "O_O_bonds": 0}, "structure_from_the_learned_potentials": {"cell_angstrom": [10.5, 10.5, 29.0], "elements": "O O Si O O O O O O Si Si Si Si O O Si O Si O O O Si Si O O Si O O Si O O O O Si O Si Si O O Si O O O O O O O O Si O O O Si O O O O Si Si Si Si O Si Si O O O O O Si O O Hf O O Hf O Hf Hf O O O Hf Hf O O Hf O Hf O Hf O O O Hf O Hf O O O O O Hf O O O O O O O O O O O O O O O O Hf O O Hf Hf O O O Hf O O Hf Hf O O O Hf O O Hf Hf O Hf Hf Hf Mg Th O O Th O O O O O Mg O O O O O Mg Mg Th Th", "tags": "11001001010010001110111011101010100111100110100101100101011000010011101021212121212121112222221211111221222211121111211111121122221122221221212211111111111111111111", "positions_angstrom": [[10.489, 1.731, 12.955], [2.872, 6.862, 10.786], [0.344, 5.976, 6.281], [9.718, 9.804, 5.469], [4.419, 8.696, 9.933], [4.152, 6.838, 7.968], [7.251, 0.693, 5.354], [9.956, 7.035, 11.715], [0.529, 8.757, 7.588], [6.8, 10.139, 14.129], [0.458, 9.596, 8.96], [3.5, 6.407, 6.541], [3.85, 5.562, 10.998], [6.832, 5.11, 6.831], [0.654, 3.058, 8.012], [5.507, 4.121, 6.699], [6.946, 10.34, 9.933], [9.9, 8.661, 11.579], [7.756, 5.724, 9.163], [6.113, 8.684, 7.973], [2.897, 2.073, 9.003], [4.188, 3.067, 9.423], [9.267, 5.67, 12.354], [4.323, 5.068, 6.084], [1.613, 4.29, 14.81], [1.577, 8.078, 16.824], [2.947, 8.524, 19.87], [5.189, 3.599, 8.207], [1.276, 2.048, 9.078], [5.562, 2.706, 5.827], [9.176, 5.862, 13.953], [8.28, 10.356, 7.557], [8.488, 9.319, 12.046], [6.818, 10.139, 8.24], [4.544, 0.043, 5.437], [3.015, 8.475, 10.742], [5.196, 3.334, 16.382], [6.217, 9.939, 12.538], [9.825, 9.08, 9.979], [5.759, 1.071, 5.991], [3.595, 9.379, 7.588], [3.072, 7.788, 16.345], [5.11, 2.3, 10.452], [9.48, 6.137, 7.21], [3.747, 5.186, 12.547], [8.721, 3.647, 7.561], [3.735, 7.748, 5.579], [1.807, 9.221, 9.897], [0.486, 8.895, 5.954], [0.81, 2.291, 10.638], [6.944, 7.826, 10.67], [1.92, 6.02, 6.758], [4.563, 8.34, 8.392], [7.751, 5.558, 11.76], [1.916, 9.595, 5.509], [3.38, 4.362, 10.017], [0.292, 7.362, 5.384], [7.066, 9.299, 11.281], [6.959, 6.202, 10.505], [8.717, 0.44, 6.085], [3.476, 9.358, 5.959], [0.119, 4.393, 5.802], [10.071, 3.192, 6.796], [10.011, 2.679, 11.693], [9.642, 1.796, 6.084], [0.574, 0.648, 8.584], [7.048, 8.66, 19.104], [3.209, 9.257, 12.109], [7.804, 0.914, 14.227], [8.234, 5.179, 7.698], [5.564, 10.129, 15.213], [5.866, 0.78, 7.587], [6.644, 5.92, 22.12], [4.872, 6.891, 18.601], [4.895, 7.033, 21.829], [6.747, 8.814, 16.748], [6.643, 4.547, 23.592], [4.981, 1.807, 19.441], [1.396, 3.256, 23.22], [6.764, 5.935, 20.088], [3.146, 4.547, 23.591], [6.549, 0.58, 20.028], [8.395, 8.506, 23.216], [0.809, 3.458, 16.529], [1.398, 9.761, 21.633], [8.073, 5.063, 18.151], [8.361, 7.038, 19.122], [6.852, 3.277, 16.153], [3.144, 5.92, 22.117], [3.144, 9.797, 23.592], [10.145, 0.673, 22.116], [10.145, 4.549, 23.592], [3.145, 2.106, 23.646], [6.645, 7.356, 23.645], [1.144, 9.211, 19.479], [1.396, 4.511, 21.636], [1.325, 5.478, 19.121], [1.985, 4.934, 17.373], [5.128, 1.875, 17.495], [8.301, 7.425, 17.169], [9.854, 4.772, 16.26], [8.393, 4.511, 21.637], [8.395, 3.256, 23.219], [0.064, 0.599, 19.85], [10.145, 2.108, 23.644], [3.144, 7.356, 23.642], [4.895, 1.785, 21.829], [10.145, 7.359, 23.644], [8.614, 2.301, 11.068], [0.366, 3.584, 18.938], [9.996, 1.831, 15.986], [8.393, 9.761, 21.632], [6.047, 7.074, 16.04], [3.185, 0.699, 19.945], [9.645, 8.699, 19.444], [1.57, 9.646, 17.483], [8.394, 7.036, 21.828], [1.871, 0.293, 14.656], [3.068, 5.747, 20.06], [3.429, 3.927, 14.038], [3.464, 3.206, 19.61], [6.285, 3.353, 19.729], [8.261, 3.776, 19.572], [6.644, 0.67, 22.119], [4.037, 2.469, 15.492], [4.958, 9.616, 17.81], [10.144, 9.799, 23.585], [1.396, 8.506, 23.216], [4.894, 9.758, 21.635], [1.396, 1.788, 21.829], [8.39, 10.433, 19.25], [1.71, 2.133, 19.403], [4.896, 4.509, 21.634], [6.646, 2.106, 23.645], [6.646, 9.797, 23.591], [4.895, 8.504, 23.218], [1.113, 7.349, 18.272], [8.395, 1.787, 21.828], [3.144, 0.67, 22.12], [4.91, 5.026, 19.477], [1.394, 7.036, 21.827], [4.843, 8.611, 19.523], [10.144, 5.921, 22.12], [4.896, 3.255, 23.218], [8.098, 1.844, 16.724], [2.144, 0.667, 12.411], [10.1, 4.307, 11.988], [4.903, 4.471, 17.575], [7.686, 5.522, 15.89], [4.923, 4.681, 15.212], [8.085, 10.383, 17.264], [8.48, 2.021, 18.728], [0.402, 9.448, 12.563], [5.408, 5.814, 10.554], [0.357, 5.996, 15.031], [3.324, 2.318, 12.912], [9.936, 5.895, 19.979], [1.981, 1.873, 17.486], [0.489, 7.876, 15.651], [7.765, 8.993, 14.832], [4.328, 6.297, 16.65], [6.862, 1.796, 10.756], [3.515, 0.308, 16.305], [9.925, 0.063, 14.668]]}, "structure_after_r2SCAN": {"cell_angstrom": [10.5, 10.5, 29.0], "elements": "O O Si O O O O O O Si Si Si Si O O Si O Si O O O Si Si O O Si O O Si O O O O Si O Si Si O O Si O O O O O O O O Si O O O Si O O O O Si Si Si Si O Si Si O O O O O Si O O Hf O O Hf O Hf Hf O O O Hf Hf O O Hf O Hf O Hf O O O Hf O Hf O O O O O Hf O O O O O O O O O O O O O O O O Hf O O Hf Hf O O O Hf O O Hf Hf O O O Hf O O Hf Hf O Hf Hf Hf Mg Th O O Th O O O O O Mg O O O O O Mg Mg Th Th", "tags": "11001001010010001110111011101010100111100110100101100101011000010011101021212121212121112222221211111221222211121111211111121122221122221221212211111111111111111111", "positions_angstrom": [[10.356, 1.603, 12.822], [2.778, 6.864, 10.581], [0.344, 5.976, 6.281], [9.718, 9.804, 5.469], [4.394, 8.722, 9.927], [4.152, 6.838, 7.968], [7.251, 0.693, 5.354], [9.839, 6.926, 11.489], [0.529, 8.757, 7.588], [6.699, 10.222, 13.983], [0.458, 9.596, 8.96], [3.5, 6.407, 6.541], [3.74, 5.562, 10.835], [6.832, 5.11, 6.831], [0.654, 3.058, 8.012], [5.507, 4.121, 6.699], [6.938, 10.321, 9.895], [9.821, 8.555, 11.494], [7.733, 5.745, 9.137], [6.113, 8.684, 7.973], [2.894, 2.021, 8.985], [4.166, 3.049, 9.394], [9.153, 5.606, 12.207], [4.323, 5.068, 6.084], [1.404, 4.257, 14.542], [1.412, 8.125, 16.556], [2.787, 8.596, 19.558], [5.189, 3.599, 8.207], [1.275, 2.042, 9.061], [5.562, 2.706, 5.827], [9.079, 5.915, 13.779], [8.28, 10.356, 7.557], [8.419, 9.213, 11.986], [6.818, 10.139, 8.24], [4.544, 0.043, 5.437], [2.987, 8.458, 10.72], [5.031, 3.374, 16.064], [6.192, 10.113, 12.36], [9.794, 9.07, 9.926], [5.759, 1.071, 5.991], [3.595, 9.379, 7.588], [2.891, 7.846, 16.042], [5.082, 2.34, 10.461], [9.48, 6.137, 7.21], [3.587, 5.229, 12.38], [8.721, 3.647, 7.561], [3.735, 7.748, 5.579], [1.795, 9.291, 9.919], [0.486, 8.895, 5.954], [0.744, 2.289, 10.586], [6.836, 7.793, 10.635], [1.92, 6.02, 6.758], [4.563, 8.34, 8.392], [7.608, 5.48, 11.693], [1.916, 9.595, 5.509], [3.284, 4.344, 9.876], [0.292, 7.362, 5.384], [7.015, 9.271, 11.204], [6.858, 6.172, 10.44], [8.717, 0.44, 6.085], [3.476, 9.358, 5.959], [0.119, 4.393, 5.802], [10.071, 3.192, 6.796], [9.9, 2.598, 11.603], [9.642, 1.796, 6.084], [0.574, 0.648, 8.584], [6.898, 8.728, 18.769], [3.155, 9.166, 12.123], [7.693, 0.985, 14.186], [8.234, 5.179, 7.698], [5.43, 10.175, 15.003], [5.866, 0.78, 7.587], [6.499, 6.01, 21.777], [4.713, 6.968, 18.244], [4.751, 7.124, 21.486], [6.572, 8.814, 16.498], [6.498, 4.637, 23.249], [4.873, 1.92, 19.129], [1.252, 3.346, 22.877], [6.577, 6.097, 19.764], [3.001, 4.638, 23.248], [6.413, 0.66, 19.692], [8.251, 8.597, 22.873], [0.589, 3.427, 16.237], [1.253, 9.852, 21.29], [7.882, 5.097, 17.872], [8.202, 7.086, 18.826], [6.674, 3.323, 15.786], [2.999, 6.01, 21.774], [3.0, 9.887, 23.249], [10.0, 0.764, 21.773], [10.0, 4.64, 23.25], [3.001, 2.196, 23.304], [6.501, 7.446, 23.302], [0.971, 9.275, 19.184], [1.252, 4.601, 21.293], [1.18, 5.518, 18.824], [1.774, 4.951, 17.081], [5.007, 1.945, 17.189], [8.131, 7.434, 16.872], [9.661, 4.751, 16.025], [8.249, 4.602, 21.294], [8.251, 3.346, 22.876], [-0.092, 0.671, 19.527], [10.001, 2.198, 23.301], [3.0, 7.446, 23.299], [4.751, 1.875, 21.486], [10.001, 7.449, 23.301], [8.517, 2.216, 10.955], [0.147, 3.605, 18.697], [9.874, 1.802, 15.76], [8.249, 9.851, 21.289], [5.873, 7.123, 15.708], [3.044, 0.78, 19.623], [9.491, 8.748, 19.136], [1.356, 9.696, 17.175], [8.25, 7.126, 21.485], [1.714, 0.259, 14.48], [2.935, 5.836, 19.723], [3.214, 3.89, 13.769], [3.318, 3.292, 19.287], [6.179, 3.442, 19.43], [8.206, 3.779, 19.22], [6.5, 0.761, 21.776], [3.898, 2.462, 15.191], [4.794, 9.677, 17.54], [10.0, 9.89, 23.242], [1.252, 8.597, 22.873], [4.75, 9.848, 21.292], [1.252, 1.878, 21.486], [8.25, 10.501, 18.903], [1.588, 2.209, 19.105], [4.751, 4.599, 21.291], [6.501, 2.196, 23.302], [6.501, 9.888, 23.248], [4.751, 8.594, 22.875], [0.969, 7.392, 17.991], [8.25, 1.877, 21.485], [3.0, 0.761, 21.777], [4.779, 5.117, 19.136], [1.25, 7.126, 21.484], [4.682, 8.657, 19.232], [10.0, 6.012, 21.777], [4.751, 3.345, 22.875], [7.89, 1.824, 16.254], [1.971, 0.575, 12.244], [9.969, 4.226, 11.904], [4.776, 4.511, 17.266], [7.504, 5.544, 15.618], [4.69, 4.705, 14.927], [8.001, 10.359, 16.923], [8.298, 2.05, 18.321], [0.32, 9.28, 12.512], [5.308, 5.794, 10.427], [0.227, 5.997, 14.866], [3.112, 2.301, 12.64], [9.791, 5.957, 19.653], [1.843, 1.929, 17.198], [0.295, 7.926, 15.407], [7.62, 9.009, 14.587], [4.159, 6.349, 16.291], [6.742, 1.673, 10.923], [3.363, 0.348, 16.077], [9.841, -0.094, 14.611]]}, "run_times": ["melt and quench of 2 cells with the learned potential PET-MAD, 64 runs (164 atoms): 2,047 to 6,307 s each on 4 vCPUs (AMD EPYC, Intel Xeon).", "r²SCAN relaxation, 128 runs (164 atoms): 174 to 1,179 s each on 16 vCPUs (AMD EPYC, Intel Xeon).", "HSE06 single point, 4 runs (164 atoms): 700 to 747 s each on 16 vCPUs (AMD EPYC)."]}